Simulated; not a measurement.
{"property": "charge levels of a point defect", "host": "zinc-blende GaP", "formula": "GaP", "space_group": "F-43m", "defect": "N on a site of P", "symbol": "N_P", "method": "The defects' values and the gaps are calculated by DFT, and not measured. The main ones are the hybrid HSE06's, with r²SCAN's beside them where those were obtained. The program is the DFT code, a plane-wave PAW code, at 420 eV, with one mean-value k-point in each supercell. In every functional the cell is held at r²SCAN's lattice, and the host's sites and the distances between them are r²SCAN's. At each charge r²SCAN relaxed many starts in the small cell (sites, bonds made or broken, spins and random moves), and the best of those in the main cell. HSE06 then relaxed the best few at the charges that might be stable, with further starts where a carrier might settle on one atom. In the main cell the lowest states' energies add r²SCAN's change from that k-point to a 2×2×2 mesh. Charged cells have Kumagai and Oba's correction (Phys. Rev. B 89, 195205), by our own code, with the static permittivity. Band edges are the perfect crystal's in the same functional, a hybrid's from a coarse mesh plus r²SCAN's change to a fine one, and they aren't shifted to the measured gap. As a check of the size, r²SCAN's lowest structures were relaxed again in the large cell. There is no spin–orbit coupling, dispersion term or vibrational energy. Each run's spin is collinear and fixed. Open shells with no net spin were tried only on dangling bonds in a covalent crystal, or where some moments had turned over by themselves. Holes on separate anions were mostly tried only with parallel spins, so their net spin is undecided.", "known_error": "Against 60 measured levels of pairs, most of them in Si and none a deep one in an oxide, this method's HSE06 missed by 0.09 eV on average and by at most 0.42, so close levels or spins may be in the wrong order, and 14 of the 60 came out metastable or at or beyond a band's edge. Against 18 measured binding energies HSE06 missed by 0.21 eV on average and by at most 0.74, nearly always binding too strongly. Other functionals' values weren't checked against measurements. Levels in wide-gap oxides and nitrides are probably less sure, since they move with the share of exact exchange. The large cell moved about 95% of r²SCAN's levels and bindings by 0.09 eV or less, though it tends to move a layered host's further. Searching 61 defects again, with three times the random moves, found a lower state in HSE06 for 5 of them, by 0.2 to 0.5 eV, and at 7 of 183 stable charges.", "definitions": "Each charge has the lowest sites, shape and spin that were found for it, so a level may join states on unlike sites. Levels are thermodynamic. Stable charges, structures and unlabelled values are HSE06's. A level at or just beyond an edge is of a localised state, and may lie inside the real gap, above all where HSE06's is too narrow. Another functional's values are for the same charges, from its own valence band, and may lie outside its own gap. They're left out where no such state was obtained in it, or its lowest isn't counted. A state isn't counted if a carrier has over 30% of its weight spread on the far half of the atoms, so shallow, hydrogen-like levels are missing, and such a donor or acceptor shows as charged across the gap. Nor is one in which the host breaks down at an extreme charge, by joining its anions with more holes than the parts bring or by further atoms leaving their sites, though most that have a milder charge's shape do count, as do most pairs with v_O at +2. Such states weren't searched in full. A state's energy is its cell's less the perfect cell's, with its electrons exchanged at the valence band's top and no reservoir for its atoms. Its nearest atoms are in Å from its middle. An atom's moment is the spin in its share of the cell, which can be a neighbour's dangling bond's. A small v is a vacancy.", "notes_with_values_in_HSE06_unless_they_name_another_method": [], "band_gap_eV": {"HSE06": 2.24, "r2SCAN": 1.84}, "stable_charges_in_HSE06": [0], "charge_transition_levels": [], "levels_at_or_just_beyond_an_edge_in_HSE06": [{"transition": "(0/-1)", "above_valence_band_eV": {"HSE06": 2.28, "r2SCAN": 1.89, "r2SCAN_in_the_large_cell": 1.89}, "below_conduction_band_in_HSE06_eV": -0.05}], "states": [{"method": "HSE06, with r²SCAN's change to the finer mesh in its energy", "charge": 0, "stable_for_fermi_levels_eV": [0.0, 2.24], "net_spin_μB": 0, "structure": "One N lies on a 4-fold site of P, with 4 Ga at 2.05 Å.", "energy_eV": {"HSE06": 373.482}, "of_which_Kumagai_Oba_correction_eV": 0, "nearest_atoms": ["N 0.00 0.00 0.00", "Ga 1.18 -1.18 1.18", "Ga -1.18 1.18 1.19", "Ga -1.18 -1.19 -1.18", "Ga 1.19 1.18 -1.18"]}, {"method": "HSE06, with r²SCAN's change to the finer mesh in its energy", "charge": -1, "stable_for_fermi_levels_eV": null, "net_spin_μB": 1, "structure": "One N lies on a 4-fold site of P, with 4 Ga at 2.03 to 2.04 Å. No atom near it has a moment of 0.1 μB.", "energy_eV": {"HSE06": 375.766}, "of_which_Kumagai_Oba_correction_eV": 0.12}, {"method": "HSE06, with r²SCAN's change to the finer mesh in its energy", "charge": -2, "stable_for_fermi_levels_eV": null, "net_spin_μB": 0, "structure": "One N lies on a 4-fold site of P, with 4 Ga at 2.03 to 2.04 Å.", "energy_eV": {"HSE06": 378.324}, "of_which_Kumagai_Oba_correction_eV": 0.414}], "search": {"charges_tried": [-2, -1, 0, 1, 2], "r2SCAN_relaxations_in_the_small_cell": 209, "r2SCAN_relaxations_in_the_main_cell": 7, "HSE06_relaxations": 4}, "host_crystal": {"lattice": "relaxed in r²SCAN", "primitive_cell_Å": ["2.7255 -2.7255 0.0000", "-2.7255 0.0000 -2.7255", "2.7255 2.7255 0.0000"], "atoms_Å": ["Ga 0.0000 0.0000 0.0000", "P 1.3628 -1.3628 -1.3627"], "static_permittivity_in_r2SCAN_xx_yy_zz": [11.4, 11.4, 11.4], "supercells": {"small": {"atoms": 64, "nearest_image_Å": 10.9}, "main": {"atoms": 216, "nearest_image_Å": 16.4, "matrix": [[-3, -6, -3], [-3, 0, 3], [-3, 0, -3]], "k_point": [0.23, -0.23, -0.25]}, "large": {"atoms": 512, "nearest_image_Å": 21.8}}}, "run_times": ["search of many r²SCAN relaxations, four at a time, in the small cell, 5 runs (64 atoms): 544 to 953 s each on 16 vCPUs (AMD EPYC).", "r²SCAN relaxation, in the main cell, 3 runs: 4 to 5 s each on one H100.", "r²SCAN relaxation, in the main cell, 5 runs: 105 to 243 s each on 16 vCPUs (AMD EPYC).", "HSE06 band edges, in the primitive cell (2 atoms): 6 s on 32 vCPUs (AMD EPYC).", "r²SCAN band edges, in the primitive cell, 2 runs (2 atoms): 5 to 24 s each on 32 vCPUs (AMD EPYC).", "HSE06 relaxation, in the main cell, 5 runs: 10 to 24 s each on one H100.", "r²SCAN single point, in the main cell on 2×2×2 k-points, 8 runs: 7 to 13 s each on one H100.", "r²SCAN single point, in the main cell, 4 runs: 4 to 6 s each on one H100.", "r²SCAN relaxation, in the large cell, 4 runs: 11 to 24 s each on one H100."]}